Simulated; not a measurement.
{"property": "core-level binding energies and their shifts (XPS)", "surface": "bare TiN(100)", "species": "What this step leaves on the surface.", "step": "Dissociative adsorption, on bare TiN(100): SiH₃(NiPr₂) dissociates at its bond to NiPr₂", "equation": "SiH₃(NiPr₂) → SiH₃* + NiPr₂*", "notation": "A star marks what is bound to the surface. NiPr₂ is diisopropylamido.", "molecules": ["SiH₃(NiPr₂), (diisopropylamino)silane (DIPAS)"], "structure_from": "r²SCAN+rVV10 in our DFT code relaxed it, after a search with a learned potential. In that functional the step's energy is -1.30 eV, where a negative one is downhill. That doesn't show that the step occurs, and the product may have lower forms.", "series": ["Core levels after a step on several surfaces: SiH₃(NiPr₂) dissociates at its bond to NiPr₂, changing the surface", "Core levels after a step on bare TiN(100): SiH₃L dissociates at its bond to L, changing the ligand L"], "slab": "The slab was cut from the bulk crystal, with 4 atomic layers. The lowest 2 are held at the bulk's places. Here its cell has 52 Ti, 53 N, Si, 17 H and 6 C in all, on 1.16 nm², which makes 0.86 of the added species per nm².", "definition": "A binding energy is the energy that takes one electron out of that atom's core shell, with the other electrons relaxed and the nuclei held, as in the main line of an X-ray photoelectron spectrum (XPS). It counts from the Fermi level. For a shift from a gas, the clean face's work function is added. A shift is this line less the other, so that a positive one is a higher binding energy. Its initial-state part is the change in the depth of the shell's Kohn–Sham level without a hole, and its final-state part is the rest, which is negative where the hole is better screened. Satellites, multiplets and vibrations are left out.", "method": "Plane-wave PAW DFT in VASP 6.6.1, in r²SCAN, RPBE and PBEsol, all on that one structure, with a cutoff of 450 eV, real-space projectors, Gaussian smearing of 0.15 eV, a Γ-centred 3×3 mesh, and the Coulomb kernel cut off across the vacuum. The PAW files are Ti_sv, N_GW, Si_GW, H and C. Each energy is the difference of two self-consistent total energies, with and without the hole (ΔSCF). The hole is spherical and has no spin, and the rest of the core is frozen. The runs have no spin. The electron goes to the Fermi level. Our own classical correction, for a charge and its mirror image with the calculated dipole, takes out the repulsion of the hole's periodic images. Charges are Bader's, from critic2, and count the hole's own. They're only a rough guide to a shift, since a hole makes its atom's basin swell, and the border between two atoms of one element moves easily. So a species' gain of Bader electrons overstates what the hole draws from the slab, most of all where its atom is bonded to the surface. A bond here is a distance within about 0.4 Å of the sum of two covalent radii. For H that is 0.3 Å, so a line's fragment may be named without an H that bridges to the surface.", "scale": "The calculation gives only differences, so each functional is made to match one measured line of each element, which no shift depends on: Si 2p3/2 at 107.1 eV in SiH4 gas (our estimate from the 107.3 eV that Ozaki et al., 2016 give for Si 2p, which we take for the doublet's centre); N 1s at 405.52 eV in NH3 gas (as given by Jana and Herbert, 2023); C 1s at 290.84 eV in CH4 gas (as given by Wang and Chong, 2025); Ti 2p3/2 at 453.8 eV from the Fermi level in titanium (as given by the X-Ray Data Booklet).", "known_errors": "Our lab check was on faces of metals, clean and with atoms or small molecules. r²SCAN missed 19 measured shifts of the substrate's own top atoms by 0.07 eV on average, or 20% of their mean size (RPBE by 0.06 eV and PBEsol by 0.06 eV), and by 0.1 at most, and had the right sign in 15 of the 15 of 0.2 eV or more. It missed 34 binding energies by 0.20 eV on average, or 0.05% (RPBE by 0.26 eV and PBEsol by 0.27 eV), and by 0.7 at most. In a change of those from one species or surface to another it missed by 0.29 eV, or 23% of the changes' mean size. That met our own marks. It had no case like this one, with such a species on this sort of substrate, so these values' errors may be larger. The scale of Ti is set in a metallic crystal, and carries over to other materials less well. On such scales r²SCAN's binding energies of gases were off from measurements by -0.1 to +0.1 eV for Sn, -1.2 to -0.3 eV for Ti, -1.1 to -0.3 eV for Cr, +0.3 to +0.4 eV for Fe and +0.2 to +0.9 eV for Co (at most 0.3%), and no other element was tested. A distance between such a line and another element's has that error too, and shifts between like compounds should be surer. On the molecules by which we chose the PAW files, r²SCAN's shifts differed on average from those of all-electron PySCF, whose whole core relaxes, by 0.18 eV for Si (7%; 6 molecules; 0.11 eV in the final-state part alone), 0.04 eV for N (1%; 8 molecules; 0.02 eV in the final-state part alone), 0.05 eV for C (1%; 10 molecules; 0.03 eV in the final-state part alone) and 0.09 eV for Ti (3%; 3 molecules; 0.10 eV in the final-state part alone). In tests on Al, Cu or Ru, a line moved by 0.02 eV on average and 0.07 at most with the holes twice as far apart, at the same coverage (6 holes, in PBEsol); by 0.01 eV on average and 0.02 at most with a finer k-mesh (6 holes, in PBEsol); by 0.04 eV on average and 0.14 at most with a cutoff of 600 eV and exact projectors (6 holes, in r²SCAN). At the top of a tall species the holes' distance moved one by 0.11 eV. No thicker slab of a metal was tested. No shift of a surface species from a free molecule was checked against measurements, and such a one also has the error of the face's vacuum level. The lines are for this coverage, and include the field of the species in the other cells. In three PBEsol tests outside metals, a quarter of the coverage moved a line by 0.14 to 0.37 eV, or 14 to 27% of the species' change to the vacuum level. A line also depends on its structure: bonds 0.02 Å shorter moved one molecule's Hf 4f by 0.22 eV.", "substrate": {"about": "Its own lines are of a hole in a supercell of 128 atoms of the bulk crystal, at the slab's calculated lattice. The scales' crystals have lattices of their own, so even a pure metal's line can differ a little from the one that sets its scale.", "binding_energy_eV": {"Ti 2p3/2": {"r²SCAN": 454.73, "RPBE": 454.75, "PBEsol": 454.76}, "N 1s": {"r²SCAN": 397.22, "RPBE": 397.22, "PBEsol": 397.43}}, "clean_face's_work_function_eV": {"r²SCAN": 2.71, "RPBE": 2.63, "PBEsol": 2.91}, "work_function_with_the_species_in_r²SCAN_eV": 3.22}, "lines": [{"line": "Si 2p3/2", "atom": "Si1", "which_is": "Si in SiH3, bonded to 3 H, and to 2 Ti of the surface", "atoms_like_it_with_itself": 1, "bond_lengths_ang": {"H": [1.51, 1.51, 1.57], "surface Ti": [2.64, 3.03]}, "height_over_the_clean_face's_outermost_heavy_atom_ang": 2.4, "binding_energy_eV": {"r²SCAN": 99.85, "RPBE": 99.85, "PBEsol": 99.85}, "shifts": [{"from": "free SiH3(NiPr2)'s Si bonded to 3 H and N", "eV": {"r²SCAN": -3.85, "RPBE": -3.87, "PBEsol": -3.63}, "initial-state_part_in_r²SCAN_eV": -1.18, "final-state_part_in_r²SCAN_eV": -2.67}], "in_r²SCAN": {"bader_charge_without_and_with_the_hole_e": [1.47, 0.91], "species'_gain_of_bader_electrons_with_the_hole": 0.67, "correction_for_the_hole's_images_already_included_eV": -0.03}}, {"line": "N 1s", "atom": "N2", "which_is": "N in C6H14N, bonded to 2 C, and to Ti of the surface", "atoms_like_it_with_itself": 1, "bond_lengths_ang": {"C": [1.47, 1.47], "surface Ti": [1.95]}, "height_over_the_clean_face's_outermost_heavy_atom_ang": 2.2, "binding_energy_eV": {"r²SCAN": 397.65, "RPBE": 397.61, "PBEsol": 397.73}, "shifts": [{"from": "the substrate's own line", "eV": {"r²SCAN": 0.43, "RPBE": 0.39, "PBEsol": 0.3}, "initial-state_part_in_r²SCAN_eV": -0.4, "final-state_part_in_r²SCAN_eV": 0.83}, {"from": "free SiH3(NiPr2)'s N bonded to 2 C and Si", "eV": {"r²SCAN": -3.28, "RPBE": -3.35, "PBEsol": -3.17}, "initial-state_part_in_r²SCAN_eV": -0.66, "final-state_part_in_r²SCAN_eV": -2.62}], "in_r²SCAN": {"bader_charge_without_and_with_the_hole_e": [-1.19, -1.17], "species'_gain_of_bader_electrons_with_the_hole": 0.56, "correction_for_the_hole's_images_already_included_eV": -0.04}}, {"line": "C 1s", "atom": "C3", "which_is": "C in C6H14N, bonded to H, N and 2 C", "atoms_like_it_with_itself": 2, "bond_lengths_ang": {"H": [1.1], "N": [1.47], "C": [1.53, 1.53]}, "height_over_the_clean_face's_outermost_heavy_atom_ang": 3.1, "doubt": "With a hole in every cell the work function is under 2 eV, so the species probably draws too many electrons. In one such test, putting the holes twice as far apart cut those by 30%, and the line by 0.11 eV.", "binding_energy_eV": {"r²SCAN": 286.38, "RPBE": 286.3, "PBEsol": 286.3}, "shifts": [{"from": "free SiH3(NiPr2)'s C bonded to H, N and 2 C", "eV": {"r²SCAN": -2.27, "RPBE": -2.36, "PBEsol": -2.23}, "initial-state_part_in_r²SCAN_eV": -0.48, "final-state_part_in_r²SCAN_eV": -1.79}], "in_r²SCAN": {"bader_charge_without_and_with_the_hole_e": [0.44, -0.69], "species'_gain_of_bader_electrons_with_the_hole": 0.49, "range_of_the_like_atoms'_initial-state_shifts_from_this_one_eV": [0.0, 0.06], "correction_for_the_hole's_images_already_included_eV": -0.09}}, {"line": "C 1s", "atom": "C4", "which_is": "C in C6H14N, bonded to 3 H and C", "atoms_like_it_with_itself": 4, "bond_lengths_ang": {"H": [1.09, 1.09, 1.09], "C": [1.53]}, "height_over_the_clean_face's_outermost_heavy_atom_ang": 3.3, "doubt": "With a hole in every cell the work function is under 2 eV, so the species probably draws too many electrons. In one such test, putting the holes twice as far apart cut those by 30%, and the line by 0.11 eV.", "binding_energy_eV": {"r²SCAN": 285.34, "RPBE": 285.3, "PBEsol": 285.2}, "shifts": [{"from": "free SiH3(NiPr2)'s C bonded to 3 H and C", "eV": {"r²SCAN": -2.26, "RPBE": -2.34, "PBEsol": -2.23}, "initial-state_part_in_r²SCAN_eV": -0.46, "final-state_part_in_r²SCAN_eV": -1.8}], "in_r²SCAN": {"bader_charge_without_and_with_the_hole_e": [0.03, -1.1], "species'_gain_of_bader_electrons_with_the_hole": 0.48, "range_of_the_like_atoms'_initial-state_shifts_from_this_one_eV": [-0.03, 0.38], "correction_for_the_hole's_images_already_included_eV": -0.09}}, {"line": "Ti 2p3/2", "atom": "Ti5", "which_is": "surface Ti bonded to 5 N and H, and to Si of the species", "atoms_like_it_with_itself": 1, "bond_lengths_ang": {"N": [2.07, 2.13, 2.13, 2.13, 2.13], "H": [2.07], "species Si": [3.03]}, "height_over_the_clean_face's_outermost_heavy_atom_ang": -0.1, "binding_energy_eV": {"r²SCAN": 454.85, "RPBE": 454.86, "PBEsol": 454.85}, "shifts": [{"from": "the substrate's own line", "eV": {"r²SCAN": 0.13, "RPBE": 0.1, "PBEsol": 0.09}, "initial-state_part_in_r²SCAN_eV": 0.22, "final-state_part_in_r²SCAN_eV": -0.09}], "in_r²SCAN": {"bader_charge_without_and_with_the_hole_e": [1.83, 1.45], "correction_for_the_hole's_images_already_included_eV": 0.0}}, {"line": "Ti 2p3/2", "atom": "Ti6", "which_is": "surface Ti bonded to 5 N, and to Si of the species", "atoms_like_it_with_itself": 1, "bond_lengths_ang": {"N": [2.12, 2.12, 2.12, 2.14, 2.15], "species Si": [2.64]}, "height_over_the_clean_face's_outermost_heavy_atom_ang": 0.0, "binding_energy_eV": {"r²SCAN": 454.9, "RPBE": 454.85, "PBEsol": 454.83}, "shifts": [{"from": "the substrate's own line", "eV": {"r²SCAN": 0.17, "RPBE": 0.1, "PBEsol": 0.07}, "initial-state_part_in_r²SCAN_eV": 0.17, "final-state_part_in_r²SCAN_eV": 0.0}], "in_r²SCAN": {"bader_charge_without_and_with_the_hole_e": [1.8, 1.41], "correction_for_the_hole's_images_already_included_eV": 0.0}}, {"line": "Ti 2p3/2", "atom": "Ti7", "which_is": "surface Ti bonded to 5 N, and to N of the species", "atoms_like_it_with_itself": 1, "bond_lengths_ang": {"N": [2.1, 2.14, 2.15, 2.16, 2.37], "species N": [1.95]}, "height_over_the_clean_face's_outermost_heavy_atom_ang": 0.2, "binding_energy_eV": {"r²SCAN": 455.33, "RPBE": 455.25, "PBEsol": 455.23}, "shifts": [{"from": "the substrate's own line", "eV": {"r²SCAN": 0.6, "RPBE": 0.5, "PBEsol": 0.47}, "initial-state_part_in_r²SCAN_eV": 0.56, "final-state_part_in_r²SCAN_eV": 0.04}], "in_r²SCAN": {"bader_charge_without_and_with_the_hole_e": [1.98, 1.6], "correction_for_the_hole's_images_already_included_eV": 0.0}}], "agreement_of_the_functionals": {"shifts_whose_sign_they_agree_on": 6, "shifts_whose_sign_they_disagree_on": 0, "other_shifts_within_0.1_eV_of_zero_in_one_or_more": 2, "their_mean_span": "0.13 eV, or 8% of the shifts' mean size"}, "clean_face's_top_atoms'_binding_energies_in_r²SCAN_eV": ["N bonded to 5 Ti, 0.0 Å deep: 396.83", "Ti bonded to 5 N, 0.2 Å deep: 454.80", "N bonded to 6 Ti, 2.2 Å deep: 397.44", "Ti bonded to 6 N, 2.2 Å deep: 454.55"], "structure": {"about": "In Å, with z along the outward normal. The atoms with lines are numbered, and the rest of the species and the slab's nearest atoms follow.", "cell_ang": [[10.77, 0.0, 0.0], [0.0, 10.77, 0.0], [0.0, 0.0, 22.0]], "atoms": ["Si1 0.00 0.00 0.00", "N2 -1.85 4.60 -0.17", "C3 -0.95 5.28 0.78", "C4 0.38 4.54 0.96", "Ti5 1.40 -1.14 -2.44", "Ti6 -1.07 0.50 -2.36", "Ti7 -1.88 4.65 -2.12", "H -0.54 -0.83 1.14", "H 0.83 1.05 0.69", "H 1.18 -0.96 -0.38", "C -3.98 4.64 1.10", "C -2.87 3.78 0.51", "C -2.32 2.78 1.53", "C -0.67 6.74 0.44", "H -3.60 5.30 1.88", "H -4.43 5.27 0.33", "H -4.76 4.02 1.55", "H -3.35 3.17 -0.28", "H -1.87 3.27 2.39", "H -1.58 2.13 1.06", "H -3.14 2.15 1.89", "H -1.44 5.29 1.75", "H 0.94 4.55 0.02", "H 0.24 3.50 1.25", "H 1.00 5.03 1.72", "H 0.13 6.83 -0.31", "H -1.57 7.26 0.11", "H -0.27 7.27 1.31", "N 1.41 -1.15 -4.51", "N 0.17 5.07 -2.40", "N -3.15 0.09 -2.36", "N -0.68 -1.59 -2.42", "N -1.49 2.57 -2.40", "N 1.83 -3.23 -2.36", "N 3.49 -0.73 -2.37", "N 1.02 0.95 -2.43", "N -1.07 0.51 -4.50", "N -2.33 6.73 -2.41", "N -3.98 4.25 -2.40", "Ti -0.26 7.13 -2.50", "N -1.90 4.65 -4.49", "Ti -3.55 2.17 -2.51", "Ti -0.65 -1.55 -4.51", "Ti 1.81 -3.21 -4.51", "Ti 0.97 0.91 -4.51", "Ti 3.46 -0.73 -4.51", "Ti -2.75 -1.96 -2.52", "Ti 0.58 3.00 -2.51", "Ti 3.90 -2.80 -2.51", "Ti -3.12 0.11 -4.52", "Ti 3.08 1.34 -2.51", "Ti 2.25 -5.28 -2.52"]}, "run_times": ["the ground state of a slab in VASP, in PBEsol and then RPBE and then r²SCAN (129 atoms): 4,635 s on 16 vCPUs (AMD EPYC).", "a core hole of a slab in VASP, in PBEsol and then RPBE and then r²SCAN, 7 runs (129 atoms): 2,806 to 5,473 s each on 16 vCPUs (AMD EPYC, Intel Xeon)."]}